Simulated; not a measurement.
{"formula": "Sr5(PO4)3F", "space_group": "P6_3/m", "property": "Seebeck coefficient against doping and temperature", "of": {"carriers": "electrons"}, "method": {"name": "Boltzmann equation at a constant relaxation time, on HSE06's bands with spin–orbit coupling, as our own script fitted them to its levels and r²SCAN's", "program": "The DFT code and BoltzTraP2 26.3.1", "known_error": "In our only tests with gaps over 1 eV in r²SCAN, on three oxides and TiCoSb, whose gaps reach 2.2 eV, it fell short of all 14 measured coefficients, typically by a third. Our checks add no k-points between the lines that a note describes, so a value can occasionally be off by several times what they show, above all where many bands cross near an edge, as in a supercell."}, "notes": ["Each mass is that of one parabolic band with as many electrons and the same conductivity or Seebeck coefficient.", "The values without an axis are for grains of all orientations side by side.", "While one sign of carrier conducts, the coefficient depends on how the relaxation time changes with energy, and not on its length. The second set of values has scattering in proportion to the density of states, which in doped crystals missed measurements by more, nearly always falling short, and sometimes had the wrong sign.", "The highest power factor is sought among the dopings of 10¹⁷ to 10²¹ per cm³ that give the coefficient the carriers' own sign, and leave the Fermi level within 0.5 eV of the gap.", "Doping only moves the Fermi level in the static crystal's bands, which is crude at 10²¹ per cm³. Phonon drag and polarons are left out, and whether the crystal can be so doped or so heated isn't calculated.", "The remaining notes are on the crystal's structure and ground state.", "The gap in r²SCAN is typically 20 to 30% too narrow, by our tests."], "caution": "Some of these results are doubtful; see the notes after them.", "values": {"net_doping_per_cm3": [1e+18, 1e+19, 1e+20, 1e+21], "seebeck_coefficient_microvolt_per_K": {"300 K": [-399, -208, -66, null], "600 K": [-488, -293, -120, null], "900 K": [-542, -345, -162, null]}, "seebeck_coefficient_with_scattering_by_density_of_states_microvolt_per_K": {"300 K": [-354, -168, -42, null], "600 K": [-441, -247, -83, null], "900 K": [-492, -296, -118, null]}, "seebeck_coefficient_by_axis_microvolt_per_K": {"a": {"300 K": [-398, -208, -66, null], "600 K": [-488, -293, -120, null], "900 K": [-541, -344, -161, null]}, "c": {"300 K": [-399, -209, -65, null], "600 K": [-489, -293, -120, null], "900 K": [-542, -346, -163, null]}}, "conductivity_over_relaxation_time_1e18_per_ohm_m_s": {"300 K": [0.058, 0.58, 5.6, null], "600 K": [0.056, 0.56, 5.4, null], "900 K": [0.055, 0.55, 5.3, null]}, "conductivity_over_relaxation_time_by_axis_1e18_per_ohm_m_s": {"a": {"300 K": [0.058, 0.58, 5.5, null], "600 K": [0.056, 0.56, 5.4, null], "900 K": [0.055, 0.54, 5.3, null]}, "c": {"300 K": [0.058, 0.58, 5.6, null], "600 K": [0.057, 0.57, 5.5, null], "900 K": [0.055, 0.55, 5.4, null]}}, "fermi_level_above_the_conduction_band_bottom_eV": {"300 K": [-0.05, 0.02, 0.16, null], "600 K": [-0.16, -0.04, 0.14, null], "900 K": [-0.29, -0.11, 0.12, null]}, "conductivity_mass_in_electron_masses": {"300 K": [0.49, 0.49, 0.51, null], "600 K": [0.5, 0.5, 0.52, null], "900 K": [0.51, 0.52, 0.53, null]}, "seebeck_mass_in_electron_masses": {"300 K": [0.48, 0.48, 0.48, null], "600 K": [0.48, 0.48, 0.49, null], "900 K": [0.48, 0.48, 0.49, null]}, "highest_power_factor_over_relaxation_time_1e10_W_per_m_K2_s": {"300 K": 2.9, "600 K": 7.9, "900 K": 14}, "doping_at_that_power_factor_per_cm3": {"300 K": 3e+19, "600 K": 8e+19, "900 K": 1e+20}, "seebeck_coefficient_at_that_power_factor_microvolt_per_K": {"300 K": -136, "600 K": -135, "900 K": -138}, "gap_of_these_bands_eV": 7.13}, "structure": {"cell": {"a": 9.725, "c": 7.299}, "sites": [["Sr", "4f", "1/3", "2/3", -0.0003], ["Sr", "6h", 0.0143, 0.2545, 0.25], ["P", "6h", 0.4001, 0.3679, 0.25], ["O", "6h", 0.1494, 0.6688, 0.25], ["O", "6h", 0.5362, 0.1197, 0.25], ["O", "12i", 0.0845, 0.3448, 0.5789], ["F", "2a", 0, 0, 0.25]], "relaxed_in": "r²SCAN", "starting_structure": "a measured one from the Crystallography Open Database"}, "ground_state": {"method": "r²SCAN", "program": "dft", "energy_above_hull_meV_per_atom": 0, "magnetic_order": "none"}, "notes_on_the_results": {"notes": ["The bands are r²SCAN's, corrected by a fit to HSE06's own levels at 32 k-points. Near the edges the fit misses a point that is left out of it by about 1 meV, on average.", "The bands have a gap of 7.13 eV, against a gap of 6.06 eV in r²SCAN with spin–orbit coupling.", "Within 0.3 eV of their bottom, the conduction bands have minima at Γ (one valley).", "The sums count the calculated bands' states within 1.2 eV of the band edges, with BoltzTraP2's limit on the Fermi function's argument (fd._FD_XMAX) set to 60. For the second set, our script finds the mean squared velocity at each energy in bins of 0.005 meV, on up to eight randomly shifted k-meshes.", "BoltzTraP2 interpolated the bands from 116 k-points that symmetry leaves distinct, and misses further points near the edges by about 1 meV. The crystal's lattice planes lie up to 8.4 Å apart, so each k-point near a band edge was put on a line of 16 across the zone, at right angles to those planes. As a check, the sums were repeated with lines of half as many, with other random shifts. That changes the given tables of Seebeck coefficients and conductivities by 1% or less, with a coefficient's size taken as at least 86 μV/K and at most 500.", "A null Seebeck coefficient at one doping is where the Fermi level would lie over 0.5 eV beyond the gap, which wasn't calculated."]}, "run_times": {"this_property": ["r²SCAN+SOC single point with band energies, 4 runs (42 atoms, 36 k-points): from 36 s (bands at 3 k-points) to 97 s (bands at 39 k-points) on 16 vCPUs (AMD EPYC), summing to 3.7 min.", "Gaussian-process model of a hybrid's correction to the bands, 3 runs: 1 to 2 s each on 4 vCPUs (AMD EPYC), summing to 4 s.", "HSE06+SOC single point with band energies, 5 runs (42 atoms, 12 k-points, light settings): from 8.3 min (bands at 5 k-points) to 11 min (bands at 6 k-points) on 8 vCPUs (AMD EPYC), summing to 51 min.", "r²SCAN+SOC single point with band energies, 2 runs (42 atoms, 36 k-points, bands at 46 k-points): 1.9 min each on 16 vCPUs (Intel Xeon).", "BoltzTraP2, band interpolation and Boltzmann transport, 2 runs (42 atoms, 22 bands): 31 s (116 irreducible k-points) and 40 s (60 irreducible k-points) on 4 vCPUs (Intel Xeon).", "BoltzTraP2, band interpolation and search for valleys (42 atoms, 22 bands, 30 irreducible k-points): 4 s on 4 vCPUs (Intel Xeon).", "Together these used 8.8 vCPU-hours."]}}